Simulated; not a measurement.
{"formula": "Pb5ZrTi4O15", "space_group": "Cmm2", "property": "point defect", "of": {"defect": "F on O's site", "site": ["O", "2b", 0, 0.5, 0.8924]}, "method": {"name": "HSE06 supercell at one k-point, with the atoms held where r²SCAN left them after a search in PBEsol, and corrected for its size", "program": "VASP 6.6.1, with our DFT code for the band gap and the permittivities, and pydefect 0.10.1 for the correction"}, "notes": ["Charges from +1 to −1 were calculated, in a supercell of 100 atoms whose images lie 10.4 Å apart. There, at one mean-value k-point, away from Γ, VASP relaxed ten defect structures with PBEsol, and then, with r²SCAN, the best at each charge that the defect held. A relaxation stops, often at its first step in the second functional, once it is predicted to gain under 4 meV more in the first or 8 meV in the second, and that gain is counted. One that runs out of steps may have up to 50 meV left. The size correction (after Kumagai and Oba) uses a static permittivity of 19 to 84 by axis. Of three sites it is on the one that is lowest at a charge of +1, by 0.27 and 0.27 eV in PBEsol. Its other charges were started only there, and on another site its levels may differ. Of the six sites that O has, only three were calculated.", "Only the nearest neighbours are listed, so longer bonds may be left out.", "In such a compound of Pb and Ti, HSE06's gap may be too wide as well as too narrow, and the levels' depths err with it.", "The remaining notes are on the crystal's structure and ground state.", "The gap in r²SCAN is typically 20 to 30% too narrow, by our tests."], "caution": "Some of these results are doubtful; see the notes after them.", "values": {"host_band_gap_eV": 3.21, "stable_charges": [1, 0], "further_charges_may_be_stable": true, "transition_levels": [{"charges": "+1/0", "above_valence_band_eV": null, "below_conduction_band_eV": null}]}, "structure": {"cell": {"a": 5.526, "b": 27.645, "c": 4.381}, "sites": [["Pb", "2a", 0, 0, 0], ["Pb", "4e", 0, 0.2004, -0.0056], ["Pb", "4e", 0, 0.3974, 0.9962], ["Zr", "2b", 0, 0.5, 0.4433], ["Ti", "4e", 0, 0.1025, 0.4478], ["Ti", "4e", 0, 0.2991, 0.4461], ["O", "2b", 0, 0.5, 0.8924], ["O", "4c", 0.25, 0.25, 0.3507], ["O", "4e", 0, 0.103, 0.8459], ["O", "4e", 0, 0.2997, 0.8443], ["O", "8f", 0.2403, 0.0529, 0.3517], ["O", "8f", 0.2484, 0.3485, 0.3477]], "relaxed_in": "r²SCAN", "starting_structure": "a calculated one from the Materials Project"}, "ground_state": {"method": "r²SCAN", "program": "our DFT code", "energy_above_hull_meV_per_atom": 10, "magnetic_order": "none"}, "notes_on_the_results": {"notes": ["VASP then ran HSE06 on two of the defect's structures and on the perfect cell, with the atoms held. Those are the states that were stable in r²SCAN or might become so, and the hybrid hasn't tested any other charge. The valence-band top is the perfect cell's highest level, moved by r²SCAN's step from its k-point to the true top, and the gap of 3.2 eV is HSE06's by our DFT code. These values leave out spin–orbit coupling, which narrows the ground state's gap by 0.03 eV.", "As the Fermi level rises through the gap, the defect's charge goes from +1 to 0. (+1/0) isn't settled: at a charge of 0, the search for a trapped electron found only one that has at most a quarter of its orbital on any one atom, and whose depth this method can't give. It isn't known whether the defect can turn negative.", "Counting from the valence-band top, the study from r²SCAN's energies, in the same gap, has (+1/0) not settled.", "At a charge of +1, it has 2 Zr at 2.13 to 2.57 Å, where O had 2 Zr at 1.97 to 2.41 Å.", "In HSE06 some of the charge is in a band at a charge of 0, so that state is left out.", "At a charge of −1 the extra electrons spread widely from each of the search's usual starting structures that settled in PBEsol, whose conduction band lies too low. So three distorted starting structures were relaxed again at a k-point where that band lies 0.21 eV higher. None gave a settled structure with those electrons localised in the gap. A DX centre isn't ruled out.", "These further numbers aren't settled. A state at a charge of 0 isn't counted, since some of the charge is in a band. If it is counted, then by HSE06's own states, at +1 and 0, (+1/0) lies 0.07 eV inside the conduction band. The energy of an electron in a wide orbital depends on the cell. At its one k-point, the perfect crystal's lowest empty level lies 0.22 eV above the conduction-band bottom, and the electron gains up to 0.10 eV by exchange with itself."], "on_the_method": {"known_error": "Twenty donors' levels were 0.13 eV from measured ones on average, but the eight deeper than 0.1 eV were 0.3 off and the worst 1.2."}}, "run_times": {"this_property": ["Our DFT code, r²SCAN single point (25 atoms, 30 k-points): 22 s on 4 vCPUs (AMD EPYC).", "Our DFT code, HSE06 single point with band energies (25 atoms, 30 k-points, bands at 4 k-points): 4.1 min on 16 vCPUs (AMD EPYC).", "Our DFT code, r²SCAN single point with band energies (25 atoms, 72 k-points, bands at 4 k-points): 44 s on 4 vCPUs (AMD EPYC).", "Our DFT code, r²SCAN DFPT Γ-point phonons, permittivity and Born charges with their ground state (25 atoms, 30 k-points, further k-points of its own for the field's response): 2.4 min on 16 vCPUs (AMD EPYC).", "Our DFT code, r²SCAN DFPT Γ-point phonons with their ground state (25 atoms, 100 k-points): 3.1 min on 16 vCPUs (AMD EPYC).", "pydefect, finite-size charge corrections, 16 runs: 2 to 5 s each on 4 vCPUs, summing to 45 s.", "Its runs, timed or not, include those on the perfect crystal, and the semilocal search for the defect's structures."]}}